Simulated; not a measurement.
{"title": "A matched pair for the selective deposition of W: WCl₅, with SiMe₂(NMe₂)₂ as the inhibitor, on TiN(100) and on SiO₂", "precursor": "WCl₅ [tungsten pentachloride]", "inhibitor": "SiMe₂(NMe₂)₂ [bis(dimethylamino)dimethylsilane]", "co-reactant": "H₂ [hydrogen]", "series": ["Selective deposition: each precursor, after SiMe₂(NMe₂)₂ [bis(dimethylamino)dimethylsilane], on two surfaces. The first is bare TiN(100), and the second is amorphous SiO₂ with 4.1 OH per nm²", "Selective deposition: WCl₅ [tungsten pentachloride], after each inhibitor, on two surfaces. The first is bare TiN(100), and the second is amorphous SiO₂ with 4.1 OH per nm²"], "method": "Plane-wave PAW DFT, on periodic slabs. Learned potentials quenched any glass and proposed the poses and paths, and r²SCAN+rVV10 refined the lowest, so it gives the structures, bond lengths and charges. The other functionals' energies are single points on those structures, with hybrids only where the slab has a gap. A lower pose or path may exist, and only a few sorts of first reaction were searched. On a layer those were up to three sorts at what is left of the surface, and one attack on the inhibitor.", "known_errors": "Such calculations failed our test of whether they predict a measured selectivity. A kinetic rule, which we fixed beforehand, turned their energies into a call of growth on one surface, on the other, or with no selectivity. It was right for 22 of 50 published cases (44%), where always saying “no selectivity” is right for 25. Of the 25 selective cases it got 6 and had 3 backwards, and it called 9 of the other 25 selective. Where all the functionals agreed it was right for 19 of 38. On 24 further cases it got 11, as does that same guess. This tests the slabs, the energies and that rule together, and says nothing of any one energy's accuracy. The simpler comparisons of rates that are given here weren't tested themselves, and neither they nor the methods' agreement should be read as a forecast of whether or where a film grows. Each surface is one small, ideal patch, which is taken to stay as it is. A rate is that of the most reactive site that was found, however scarce, so a face with few such sites can seem as reactive as one with many. Steps, grain boundaries, dirt, later reactions, the precursor's decomposition in the gas and the growth of nuclei are left out, so a ratio of first steps' rates isn't a film's selectivity. This method's transition states missed our check against measurements: r²SCAN+rVV10 put 18 of 19, mostly of small molecules on silicon and metals, lower against the gas than experiments do, and was off by 0.38 eV on average (76% of their mean size, or 3.7 decades in a rate at 250 °C), and rev-vdW-DF2 by 0.30 eV (59%). A second check judged r²SCAN+rVV10's mean errors by pass marks that we fixed beforehand. Its measurements are mostly of small molecules, and its desorptions mostly of weakly bound ones, near 200 K. The 55 free-energy barriers to desorption from metals were 22% off, mostly too high, which passes, but is no better than guessing one value for all (rev-vdW-DF2 was 30% off, mostly too low, and misses). Without Au and Ag r²SCAN+rVV10's error is 32%, which would miss. The 31 on bare oxides and graphite were 18% off, which passes (rev-vdW-DF2 was 29% off, and misses). The 20 prefactors of desorption were 1.5 decades off, mostly too high, which only just passes, but is no better than guessing one value for all. The 16 free-energy barriers to a first reaction on metals were 26% off, mostly too low, which misses (rev-vdW-DF2 was 26% off, mostly too low, and misses). The 14 free-energy barriers to a layer's decomposition on metals were 51% off, mostly too high, which misses, and is no better than guessing one value for all (rev-vdW-DF2 was 50% off, and misses). The worst was four times too high, in a perfect layer that left its fragments no free site, and 3 more layers gave no value. The 10 chances that a precursor reacts at a collision were 4.2 decades off, too high in 8, which misses, and is no better than guessing one value for all (rev-vdW-DF2 was 4.0 decades off, too high in 8, and misses). About half of those references are our estimates from the dose that saturates a face, whereas the calculation is for its best site. The 12 chances that H₂ or CH₄ reacts at a collision with a metal were 1.6 decades off, too high in 12, which passes (rev-vdW-DF2 was 1.0 decades off, too high in 10, and passes). The 43 full layers' densities were 27% off, which misses. On metals the outcome was right for 42 of 43 molecules that react on heating, and 18 of 27 that leave whole, which misses. Another 5 of its slowest cases hadn't ended. No rate was checked for a precursor of Mo, Ru or Hf, on a native oxide, or for any precursor on a layer. The SiO₂ slab isn't in its lowest form. The values here count from the slab as it was prepared, unless they say otherwise.", "definitions": "Energies are electronic ones, in eV, with no zero-point term. A binding energy, a top and a reaction energy count from the surface and the molecule apart, and are negative where they lie lower. A reaction's top is its highest saddle, or what stands in for one, and its products may lie higher still. Its barrier is that top above the whole molecule's bound state, as it's given. No barrier was searched between that state and the gas or a path's start, so the desorption barrier is taken as the binding's size. A reaction's values are those of the site where its path was followed, and its product may lie lower at another. A table of the fastest reaction's rates takes each method's own fastest at each temperature. But on a layer each reaction's way in from the gas was followed too, and gives the top where it's the harder step. A layer's loss counts from the intact layer, with any co-reactant apart. It's that of one of the better-held molecules, so a weaker one may go sooner, and the last ones later. A method that has no value for it is given r²SCAN+rVV10's in the fates. Those and the uptakes are a freshly dosed layer's, before any co-reactant. A star marks what is bound to the surface, and ·H a molecule or ligand that has taken up a hydrogen.", "rates": {"about": "Rates are by transition-state theory, from each named method's energies on r²SCAN+rVV10's structures, with a value for each temperature. The spread is the range of the methods' logarithms. rev-vdW-DF2 and optB88-vdW are close kin, so their agreement shows little. Gases are ideal, with their translation, rigid rotation, symmetry number and spin. Calculated vibrations are r²SCAN+rVV10's harmonic ones, of the whole molecule and of the surface's light atoms that it engages. A small imaginary one counts as real, and any under 50 cm⁻¹ is raised to that. Vibrations from the clean face are r²SCAN+rVV10's harmonic ones for the same sort of state without the inhibitor, so they leave out any entropy that crowding takes. Estimated vibrations come from a rule of ours, which turns a gas's rigid motions into soft vibrations and is fitted to calculated ones, so their prefactors are only typical ones. On 919 calculated states, most of them outside that fit, it misses the free energy's thermal part by 12% on average (about 13-fold in a rate at 280 °C), and by far more with bulky ligands, so it's shifted to match a like calculated state where there is one. Every site is taken to cover 0.2 nm², to match the calculated one, to ignore its neighbours and to trap each molecule that strikes it while it's empty. Desorption follows from that by detailed balance. “At once” marks a constant over kT/h, about 10¹³ s⁻¹, where this theory fails and no spread is given. A reaction's rate is how fast an unreacted site is converted for good, if that were its only reaction. A product can fall back until its by-product leaves, or until a further step uses it up, which is assumed to take a second. Only the time that a site spends unreacted is counted, so a rate can exceed that step's. A layer's group that leaves as a molecule counts as lost only once it's in the gas. An H atom that splits off an arriving molecule on a metal is assumed not to return. The rate includes the wait for a molecule, so it can't exceed the collisions, and methods that all reach that limit may still differ on the barrier. Tunnelling, other conformers and a weakly bound molecule's free gliding are left out, so the spread isn't the whole error. These are single steps on an ideal face, and not rates of growth.", "celsius": [250, 400, 550], "pressures_Pa": {"precursor": 10, "inhibitor": 100, "co-reactant": 100}}, "surfaces": {"TiN(100)": {"is": "bare TiN(100)", "work_function_eV": {"r²SCAN+rVV10": 2.79}}, "SiO₂": {"is": "amorphous SiO₂ with 4.1 OH per nm²", "note": "This is one patch of 1.5 nm² of one glass, whose sites differ from each other and from other patches'. It has strained small rings, and hollows about 5 Å deep.", "slab's_band_edges_from_the_vacuum_eV": {"r²SCAN+rVV10": {"highest_filled": -8.15, "lowest_empty": -1.93}, "HSE06-D3(BJ)": {"highest_filled": -9.09, "lowest_empty": -1.75}}}}, "precursor_on_the_clean_surfaces": {"TiN(100)": {"cell": "1.16 nm², 104 atoms before the gas, 3×3 k-points and 510 eV", "whole_molecule": {"held_by": "1 bond between its W and the face's N and 4 bonds between its Cl and the face's Ti", "shortest_distances_Å": {"its W to the face's N": 2.14, "its Cl to the face's Ti": 2.42}, "its_most_stretched_bond": "W–Cl, by 9%", "bader_charge_of_the_bound_molecule_e": -1.29, "binding_energy_eV": {"r²SCAN+rVV10": -5.82, "rev-vdW-DF2": -5.18, "optB88-vdW": -5.33, "spread": "0.64 eV (11%)"}, "vibrations": "calculated", "desorption": {"log10_prefactor_per_second_at_400_C": 19.2, "log10_rate_constant_per_second": {"r²SCAN+rVV10": [-35.5, -23.3, -15.6], "rev-vdW-DF2": [-29.3, -18.5, -11.6], "optB88-vdW": [-30.8, -19.7, -12.6], "spread": [6.2, 4.8, 4.0]}}}, "fastest_reaction_by_r²SCAN+rVV10_at_400_C": {"equation": "WCl₅ → WCl₄* + Cl*", "doubts": ["Some of these results are doubtful; see the notes after them."], "sort": "scission of its W–Cl bond", "lengths_at_its_top_Å": {"W–Cl, parting": 3.32}, "bader_charge_of_the_gas's_atoms_at_its_end_e": -1.61, "barrier_eV": {"r²SCAN+rVV10": 0.93, "rev-vdW-DF2": 0.92, "optB88-vdW": 0.87, "spread": "0.06 eV (6%)"}, "reaction_energy_eV": {"r²SCAN+rVV10": -5.9, "rev-vdW-DF2": -5.25, "optB88-vdW": -5.43, "spread": "0.65 eV (11%)"}, "vibrations": "calculated", "log10_prefactor_per_second_at_400_C": 12.8, "notes_on_the_results": {"doubts": ["By r²SCAN+rVV10 at 400 °C its product mostly falls back, so its rate rests on the assumed further step, and would be higher if that is quicker."]}}, "log10_rate_of_the_fastest_reaction_per_site_per_second": {"r²SCAN+rVV10": [1.2, 1.0, 0.9], "rev-vdW-DF2": [1.1, 1.0, 0.9], "optB88-vdW": [1.4, 1.2, 1.0], "spread": [0.3, 0.2, 0.1]}}, "SiO₂": {"cell": "1.45 nm², 101 atoms before the gas, 1×1 k-points and 540 eV", "whole_molecule": {"held_by": "1 bond between its W and the face's O and 3 hydrogen bonds between its Cl and the face's H", "shortest_distances_Å": {"its W to the face's O": 2.2, "its Cl to the face's H": 2.15}, "its_most_stretched_bond": "W–Cl, by 5%", "bader_charge_of_the_bound_molecule_e": -0.04, "binding_energy_eV": {"r²SCAN+rVV10": -1.17, "rev-vdW-DF2": -0.98, "optB88-vdW": -1.15, "HSE06-D3(BJ)": -1.2, "spread": "0.22 eV (19%)"}, "vibrations": "calculated", "desorption": {"log10_prefactor_per_second_at_400_C": 17.8, "log10_rate_constant_per_second": {"r²SCAN+rVV10": [7.5, 9.8, 11.3], "rev-vdW-DF2": [9.3, 11.2, 12.4], "optB88-vdW": [7.7, 10.0, 11.4], "HSE06-D3(BJ)": [7.2, 9.6, 11.0], "spread": [2.1, 1.6, 1.4]}}}, "fastest_reaction_by_r²SCAN+rVV10_at_400_C": {"equation": "O–H* + WCl₅ → O–WCl₄* + HCl", "doubts": ["Some of these results are doubtful; see the notes after them."], "sort": "exchange of its Cl with the face's O–H", "lengths_at_its_top_Å": {"O–H, parting": 2.39, "H–Cl, forming": 1.3, "W–O, forming": 1.86}, "barrier_eV": {"r²SCAN+rVV10": 0.62, "rev-vdW-DF2": 0.63, "optB88-vdW": 0.6, "HSE06-D3(BJ)": 0.64, "spread": "0.04 eV (6%)"}, "reaction_energy_with_the_by_product_in_the_gas_eV": {"r²SCAN+rVV10": -0.64, "rev-vdW-DF2": -0.42, "optB88-vdW": -0.58, "HSE06-D3(BJ)": -0.64, "spread": "0.22 eV (34%)"}, "the_same_with_the_product_settled_to_a_lower_form_which_the_rates_do_not_use_eV": {"r²SCAN+rVV10": -0.91, "rev-vdW-DF2": -0.72, "optB88-vdW": -0.87, "HSE06-D3(BJ)": -0.96, "spread": "0.24 eV (26%)"}, "desorption_barrier_of_the_by_product_eV": "The products lie under 0.1 eV higher apart than where the path ended, which may be a strained state.", "vibrations": "calculated", "log10_prefactor_per_second_at_400_C": 13.7, "notes_on_the_results": {"doubts": ["Another proposed path, which might be lower, came to nothing in DFT.", "Its saddle is very loose, or another motion's."]}}, "log10_rate_of_the_fastest_reaction_per_site_per_second": {"r²SCAN+rVV10": [4.0, 3.4, 2.8], "rev-vdW-DF2": [2.7, 2.1, 1.7], "optB88-vdW": [4.0, 3.3, 2.8], "HSE06-D3(BJ)": [4.0, 3.4, 2.9], "spread": [1.3, 1.3, 1.2]}, "other_reactions": [{"equation": "WCl₅ → WCl₄* + Cl*", "r²SCAN+rVV10": {"reaction_energy_eV": -1.25}}]}}, "inhibitor_on_the_clean_surfaces": {"TiN(100)": {"cell": "1.16 nm², 104 atoms before the gas, 3×3 k-points and 510 eV", "whole_molecule": {"held_by": "2 bonds between its N and the face's Ti", "shortest_distances_Å": {"its N to the face's Ti": 2.5}, "its_most_stretched_bond": "Si–N, by 4%", "bader_charge_of_the_bound_molecule_e": -0.07, "binding_energy_eV": {"r²SCAN+rVV10": -1.43, "rev-vdW-DF2": -1.17, "optB88-vdW": -1.4, "spread": "0.26 eV (18%)"}, "vibrations": "calculated", "desorption": {"log10_prefactor_per_second_at_400_C": 20.2, "log10_rate_constant_per_second": {"r²SCAN+rVV10": [7.8, 10.6, 12.3], "rev-vdW-DF2": [10.3, 12.5, "at once"], "optB88-vdW": [8.2, 10.9, 12.6], "spread": [2.5, 1.9, null]}}}, "fastest_reaction_by_r²SCAN+rVV10_at_400_C": {"equation": "SiMe₂(NMe₂)₂ → SiMe₂(NMe₂)* + NMe₂*", "doubts": ["Some of these results are doubtful; see the notes after them."], "sort": "scission of its Si–NMe₂ bond", "lengths_at_its_top_Å": {"Si–N, parting": 2.28}, "bader_charge_of_the_gas's_atoms_at_its_end_e": 0.17, "barrier_eV": {"r²SCAN+rVV10": 0.98, "rev-vdW-DF2": 0.99, "optB88-vdW": 1.02, "spread": "0.04 eV (4%)"}, "top_eV": {"r²SCAN+rVV10": -0.45, "rev-vdW-DF2": -0.18, "optB88-vdW": -0.37, "spread": "0.27 eV (60%)"}, "reaction_energy_eV": {"r²SCAN+rVV10": -1.52, "rev-vdW-DF2": -1.19, "optB88-vdW": -1.42, "spread": "0.33 eV (22%)"}, "vibrations": "calculated", "log10_prefactor_per_second_at_400_C": 11.1, "notes_on_the_results": {"doubts": ["By r²SCAN+rVV10 at 400 °C its product mostly falls back, so its rate rests on the assumed further step, and would be higher if that is quicker.", "Its reaction energy is that of a lower form of the product, to which no way was calculated."]}}, "other_reactions": [{"equation": "SiMe₂(NMe₂)₂ → C₆H₁₇N₂Si* + H*, by C–H scission, with the H going to the face's N", "r²SCAN+rVV10": {"top_eV": -0.13, "reaction_energy_eV": -0.26}, "notes_on_the_results": {"doubts": ["At 400 °C its product mostly falls back."]}}, {"equation": "SiMe₂(NMe₂)₂ → C₆H₁₇N₂Si* + H*, by C–H scission, on the face's metal atoms", "r²SCAN+rVV10": {"top_eV": 0.14, "reaction_energy_eV": -1.25}}]}, "SiO₂": {"cell": "1.45 nm², 101 atoms before the gas, 1×1 k-points and 540 eV", "whole_molecule": {"held_by": "2 hydrogen bonds between its N and the face's H", "shortest_distances_Å": {"its N to the face's H": 1.6}, "bader_charge_of_the_bound_molecule_e": 0.17, "binding_energy_eV": {"r²SCAN+rVV10": -1.3, "rev-vdW-DF2": -1.23, "optB88-vdW": -1.45, "HSE06-D3(BJ)": -1.28, "ωB97M-V": -1.21, "spread": "0.24 eV (18%)"}, "vibrations": "calculated", "desorption": {"log10_prefactor_per_second_at_400_C": 20.0, "log10_rate_constant_per_second": {"r²SCAN+rVV10": [8.5, 11.1, 12.7], "rev-vdW-DF2": [9.1, 11.5, 13.1], "optB88-vdW": [7.0, 9.9, 11.8], "HSE06-D3(BJ)": [8.6, 11.2, 12.8], "ωB97M-V": [9.3, 11.7, 13.2], "spread": [2.3, 1.8, 1.4]}}}, "fastest_reaction_by_r²SCAN+rVV10_at_400_C": {"equation": "O–H* + SiMe₂(NMe₂)₂ → O–SiMe₂(NMe₂)* + HNMe₂", "sort": "exchange of its NMe₂ with the face's O–H", "lengths_at_its_top_Å": {"O–H, parting": 1.95, "H–N, forming": 1.02, "Si–O, forming": 2.2}, "barrier_eV": {"r²SCAN+rVV10": 0.5, "rev-vdW-DF2": 0.55, "optB88-vdW": 0.45, "HSE06-D3(BJ)": 0.6, "ωB97M-V": 0.35, "spread": "0.25 eV (50%)"}, "top_eV": {"r²SCAN+rVV10": -0.8, "rev-vdW-DF2": -0.68, "optB88-vdW": -0.99, "HSE06-D3(BJ)": -0.69, "ωB97M-V": -0.86, "spread": "0.31 eV (39%)"}, "desorption_barrier_of_the_by_product_eV": {"r²SCAN+rVV10": 0.41, "rev-vdW-DF2": 0.37, "optB88-vdW": 0.54, "HSE06-D3(BJ)": 0.41, "ωB97M-V": 0.45, "spread": "0.17 eV (41%)"}, "vibrations": "calculated", "log10_prefactor_per_second_at_400_C": 11.3}}}, "inhibitor_layers": {"TiN(100)": {"form": "a layer of SiC₄H₁₂N and C₂H₆N from SiMe₂(NMe₂)₂, held by Si–N and N–Ti bonds (SiMe₂(NMe₂)₂ → SiC₄H₁₂N* + C₂H₆N*)", "molecules_in_the_cell": 2, "molecules_per_nm2": 1.1, "height_Å": 4.0, "bonds_to_the_face_of_its_largest_fragment": {"Si–N": {"for_each_molecule": 1.0, "mean_Å": 1.73}, "N–Ti": {"for_each_molecule": 1.0, "mean_Å": 2.36}}, "share_of_the_face_hidden_from_above": 0.72, "widest_opening_from_above_Å": 2.9, "widest_opening_with_one_missing_Å": 9.0, "energy_of_adding_the_first_eV": {"r²SCAN+rVV10": -1.53, "rev-vdW-DF2": -1.19, "optB88-vdW": -1.41, "spread": "0.34 eV (22%)"}, "loss_by_heat": {"equation": "C₄H₁₂NSi* → CH₃* + C₃H₉NSi*", "doubts": ["Only the scission of one of each molecule's Si–C bonds was searched. Its other bonds may part far sooner.", "Some of these results are doubtful; see the notes after them."], "top_eV": {"r²SCAN+rVV10": 1.71, "rev-vdW-DF2": 1.73, "optB88-vdW": 1.75, "spread": "0.04 eV (2%)"}, "reaction_energy_eV": {"r²SCAN+rVV10": 1.44, "rev-vdW-DF2": 1.49, "optB88-vdW": 1.44, "spread": "0.05 eV (3%)"}, "vibrations": "calculated and estimated", "log10_rate_of_crossing_its_top_per_molecule_per_second": {"r²SCAN+rVV10": [-3.3, 0.3, 2.7], "rev-vdW-DF2": [-3.5, 0.2, 2.5], "optB88-vdW": [-3.6, 0.1, 2.4], "spread": [0.3, 0.2, 0.3]}, "notes_on_the_results": {"doubts": ["By r²SCAN+rVV10 at 400 °C its product mostly falls back, so its rate of crossing is an upper limit on its decomposing by this path.", "In C₄H₁₂NSi* → CH₃* + C₃H₉NSi* nothing was followed to the gas. Its products lie where the path ended, which may be far above their lowest places. So the molecule may decompose nearly as fast as it crosses that top."]}}, "loss_by_H₂": {"equation": "C₄H₁₂NSi* + H₂ → C₄H₁₃NSi + H*", "top_eV": {"r²SCAN+rVV10": 2.3, "rev-vdW-DF2": 2.22, "optB88-vdW": 2.23, "spread": "0.08 eV (3%)"}, "reaction_energy_with_the_by_product_in_the_gas_eV": {"r²SCAN+rVV10": 2.09, "rev-vdW-DF2": 1.86, "optB88-vdW": 2.05, "spread": "0.23 eV (11%)"}, "vibrations": "calculated", "log10_rate_per_molecule_per_second": {"r²SCAN+rVV10": [-19.1, -14.0, -10.7], "rev-vdW-DF2": [-18.4, -13.4, -10.2], "optB88-vdW": [-18.4, -13.4, -10.2], "spread": [0.7, 0.6, 0.5]}, "notes_on_the_results": {"doubts": ["Bonds other than its own changed too, and the energies include that."]}}}, "SiO₂": {"form": "a layer of SiC₄H₁₂N from SiMe₂(NMe₂)₂, held by Si–O bonds, in place of some of the face's H (SiMe₂(NMe₂)₂ + H* → SiC₄H₁₂N* + C₂H₇N)", "molecules_in_the_cell": 3, "molecules_per_nm2": 2.1, "height_Å": 3.8, "bonds_to_the_face": {"Si–O": {"for_each_molecule": 1.0, "mean_Å": 1.68}}, "share_of_the_face_hidden_from_above": 0.74, "widest_opening_from_above_Å": 4.0, "widest_opening_with_one_missing_Å": 6.1, "face's_protons_left_in_the_cell": {"O–H": 3}, "energy_of_adding_the_first_eV": {"r²SCAN+rVV10": -1.47, "rev-vdW-DF2": -1.4, "optB88-vdW": -1.56, "HSE06-D3(BJ)": -1.49, "ωB97M-V": -1.41, "spread": "0.16 eV (11%)"}, "loss_by_heat": {"equation": "C₄H₁₂NOSi* + H* → C₄H₁₃NOSi", "doubts": ["Some of these results are doubtful; see the notes after them."], "top_eV": {"r²SCAN+rVV10": 2.06, "rev-vdW-DF2": 1.89, "optB88-vdW": 1.96, "HSE06-D3(BJ)": 2.03, "ωB97M-V": 2.03, "spread": "0.17 eV (8%)"}, "reaction_energy_with_the_by_product_in_the_gas_eV": {"r²SCAN+rVV10": 2.52, "rev-vdW-DF2": 2.26, "optB88-vdW": 2.59, "HSE06-D3(BJ)": 2.54, "ωB97M-V": 2.56, "spread": "0.33 eV (13%)"}, "vibrations": "calculated", "log10_rate_per_molecule_per_second": {"r²SCAN+rVV10": [-6.6, -2.2, 0.6], "rev-vdW-DF2": [-4.9, -0.9, 1.7], "optB88-vdW": [-5.7, -1.5, 1.2], "HSE06-D3(BJ)": [-6.3, -2.0, 0.8], "ωB97M-V": [-6.3, -1.9, 0.8], "spread": [1.7, 1.3, 1.1]}, "notes_on_the_results": {"doubts": ["Another proposed path, which might be lower, came to nothing in DFT.", "A path with a saddle 0.22 eV lower was passed over, for its poorer product or its other stages.", "The layer is crowded, in that its weakest molecule gains 0.5 eV less than a lone one in r²SCAN+rVV10. Any one molecule's loss can relieve that, so a fast loss may only thin the layer."]}}, "loss_by_H₂": {"equation": "C₄H₁₂NSi* + H₂ → C₄H₁₃NSi + H*", "doubts": ["Some of these results are doubtful; see the notes after them."], "top_eV": {"r²SCAN+rVV10": 2.58, "rev-vdW-DF2": 2.46, "optB88-vdW": 2.59, "HSE06-D3(BJ)": 2.54, "ωB97M-V": 2.76, "spread": "0.30 eV (12%)"}, "reaction_energy_with_the_by_product_in_the_gas_eV": {"r²SCAN+rVV10": 1.38, "rev-vdW-DF2": 1.21, "optB88-vdW": 1.52, "HSE06-D3(BJ)": 1.34, "ωB97M-V": 1.49, "spread": "0.31 eV (22%)"}, "vibrations": "calculated", "log10_rate_per_molecule_per_second": {"r²SCAN+rVV10": [-21.8, -16.1, -12.6], "rev-vdW-DF2": [-20.7, -15.3, -11.9], "optB88-vdW": [-21.9, -16.3, -12.7], "HSE06-D3(BJ)": [-21.4, -15.9, -12.3], "ωB97M-V": [-23.6, -17.5, -13.7], "spread": [2.9, 2.2, 1.8]}, "notes_on_the_results": {"doubts": ["The layer is crowded, in that its weakest molecule gains 0.5 eV less than a lone one in r²SCAN+rVV10. Any one molecule's loss can relieve that, so a fast loss may only thin the layer."]}}}}, "precursor_on_a_full_layer": {"TiN(100)": {"note": "These take the layer as given, though r²SCAN+rVV10 doesn't show it to stay at 400 or 550 °C.", "cell": "1.78 nm², with 214 atoms in the slab and its layer, 2×2 k-points and a cutoff of 510 eV", "whole_molecule": {"held_by": "bonding of its Cl to the face's Ti", "shortest_distances_Å": {"its Cl to the face's Ti": 2.54}, "height_of_its_W_above_the_undisturbed_layer's_highest_heavy_atom_Å": 1.2, "bader_charge_of_the_bound_molecule_e": -1.37, "binding_energy_eV": {"r²SCAN+rVV10": -3.38, "rev-vdW-DF2": -2.61, "optB88-vdW": -2.94, "spread": "0.77 eV (23%)"}, "vibrations": "estimated", "desorption": {"log10_prefactor_per_second_at_400_C": 18.7, "log10_rate_constant_per_second": {"r²SCAN+rVV10": [-12.5, -5.5, -1.1], "rev-vdW-DF2": [-5.0, 0.3, 3.6], "optB88-vdW": [-8.2, -2.2, 1.6], "spread": [7.5, 5.8, 4.7]}}}, "fastest_reaction_by_r²SCAN+rVV10_at_400_C": {"equation": "[C₂H₆N]* + WCl₅ → Cl* + [C₂H₆N]WCl₄*, where the inhibitor's group is in square brackets", "doubts": ["Some of these results are doubtful; see the notes after them."], "sort": "an attack at the N that anchors the inhibitor, with a ligand going to the face's Ti", "reaction_energy_eV": {"r²SCAN+rVV10": -4.75, "rev-vdW-DF2": -4.07, "optB88-vdW": -4.35, "spread": "0.68 eV (14%)"}, "vibrations": "estimated", "notes_on_the_results": {"doubts": ["A constrained structure stands in for its transition state, so its rate is rough.", "No top was located before its product, and none is given. A constrained structure beyond that product stands in for one in its rates, which would be about the same without it.", "Other bonds changed too, or an inhibitor was pushed up, and the energies include that."]}}, "log10_rate_of_the_fastest_reaction_per_site_per_second": {"r²SCAN+rVV10": [4.1, 4.0, 4.0], "rev-vdW-DF2": [4.1, 4.0, 4.0], "optB88-vdW": [4.1, 4.0, 4.0], "spread": [0.0, 0.0, 0.0]}, "other_reactions": [{"equation": "WCl₅ → WCl₄* + Cl*", "r²SCAN+rVV10": {"reaction_energy_eV": -2.56}, "notes_on_the_results": {"doubts": ["It rises to its products, with no saddle.", "At 400 °C its product mostly falls back."]}}]}, "SiO₂": {"note": "These take the layer as given, though r²SCAN+rVV10 doesn't show it to stay at 550 °C.", "cell": "1.45 nm², with 152 atoms in the slab and its layer, 1×1 k-points and a cutoff of 540 eV", "not_searched": ["The clean face's reaction WCl₅ → WCl₄* + Cl* wasn't searched here."], "whole_molecule": {"held_by": "bonding of its W to an inhibitor's N", "shortest_distances_Å": {"its W to an inhibitor's N": 2.44}, "height_of_its_W_above_the_undisturbed_layer's_highest_heavy_atom_Å": 2.2, "bader_charge_of_the_bound_molecule_e": -0.16, "binding_energy_eV": {"r²SCAN+rVV10": -1.11, "rev-vdW-DF2": -0.95, "optB88-vdW": -1.13, "HSE06-D3(BJ)": -1.1, "spread": "0.18 eV (16%)"}, "vibrations": "estimated", "desorption": {"log10_prefactor_per_second_at_400_C": 17.1, "log10_rate_constant_per_second": {"r²SCAN+rVV10": [7.5, 9.7, 11.0], "rev-vdW-DF2": [9.0, 10.8, 12.0], "optB88-vdW": [7.3, 9.5, 10.9], "HSE06-D3(BJ)": [7.6, 9.8, 11.1], "spread": [1.7, 1.3, 1.1]}}}, "fastest_reaction_by_r²SCAN+rVV10_at_400_C": {"equation": "O–H* + WCl₅ → O–WCl₄* + HCl", "doubts": ["Some of these results are doubtful; see the notes after them."], "sort": "exchange of its Cl with the face's O–H", "lengths_at_its_top_Å": {"O–H, parting": 2.34, "H–Cl, forming": 1.3, "W–O, forming": 1.87}, "barrier_eV": {"r²SCAN+rVV10": 1.12, "rev-vdW-DF2": 1.18, "optB88-vdW": 1.04, "HSE06-D3(BJ)": 1.14, "spread": "0.14 eV (12%)"}, "top_eV": {"r²SCAN+rVV10": 0.01, "rev-vdW-DF2": 0.23, "optB88-vdW": -0.09, "HSE06-D3(BJ)": 0.04, "spread": "0.32 eV"}, "desorption_barrier_of_the_by_product_eV": {"r²SCAN+rVV10": 0.42, "rev-vdW-DF2": 0.37, "optB88-vdW": 0.43, "HSE06-D3(BJ)": 0.3, "spread": "0.13 eV (31%)"}, "vibrations": "calculated and from the clean face and estimated", "log10_prefactor_per_second_at_400_C": 13.2, "notes_on_the_results": {"doubts": ["Its saddle wasn't followed down to the reactants and the products."]}}, "log10_rate_of_the_fastest_reaction_per_site_per_second": {"r²SCAN+rVV10": [-1.1, -0.9, -0.7], "rev-vdW-DF2": [-3.1, -2.5, -2.0], "optB88-vdW": [-0.1, -0.1, -0.1], "HSE06-D3(BJ)": [-1.3, -1.0, -0.8], "spread": [3.0, 2.4, 1.9]}, "other_reactions": [{"equation": "O–[C₄H₁₂NSi]* + WCl₅ → O–WCl₄* + [C₄H₁₂NSi]Cl, where the inhibitor's group is in square brackets", "r²SCAN+rVV10": {"top_eV": 1.86}}]}}, "precursor_on_a_layer_with_one_molecule_missing": {"TiN(100)": {"note": "These take the layer as given, though r²SCAN+rVV10 doesn't show it to stay at 400 or 550 °C.", "cell": "1.78 nm², with 187 atoms in the slab and its layer, 2×2 k-points and a cutoff of 510 eV", "not_searched": ["No further reaction was searched, since in the learned potential the precursor reacts freely with the face itself."], "whole_molecule": {"held_by": "bonding of its W to the face's N and bonding of its Cl to the face's Ti", "shortest_distances_Å": {"its Cl to the face's Ti": 2.43, "its W to the face's N": 2.14}, "height_of_its_W_above_the_undisturbed_layer's_highest_heavy_atom_Å": -0.7, "bader_charge_of_the_bound_molecule_e": -1.43, "binding_energy_eV": {"r²SCAN+rVV10": -6.09, "rev-vdW-DF2": -5.43, "optB88-vdW": -5.62, "spread": "0.66 eV (11%)"}, "vibrations": "estimated", "desorption": {"log10_prefactor_per_second_at_400_C": 19.6, "log10_rate_constant_per_second": {"r²SCAN+rVV10": [-38.3, -25.4, -17.2], "rev-vdW-DF2": [-31.9, -20.4, -13.1], "optB88-vdW": [-33.8, -21.9, -14.3], "spread": [6.4, 5.0, 4.1]}}}, "fastest_reaction_by_r²SCAN+rVV10_at_400_C": {"equation": "WCl₅ → WCl₄* + Cl*", "doubts": ["Some of these results are doubtful; see the notes after them."], "sort": "scission of its W–Cl bond", "lengths_at_its_top_Å": {"W–Cl, parting": 3.36}, "barrier_eV": {"r²SCAN+rVV10": 0.93, "rev-vdW-DF2": 0.91, "optB88-vdW": 0.85, "spread": "0.08 eV (9%)"}, "top_eV": {"r²SCAN+rVV10": -5.16, "rev-vdW-DF2": -4.51, "optB88-vdW": -4.77, "spread": "0.65 eV (13%)"}, "reaction_energy_eV": {"r²SCAN+rVV10": -6.11, "rev-vdW-DF2": -5.46, "optB88-vdW": -5.68, "spread": "0.65 eV (11%)"}, "vibrations": "from the clean face and estimated", "log10_prefactor_per_second_at_400_C": 13.2, "notes_on_the_results": {"doubts": ["By r²SCAN+rVV10 at 400 °C its product mostly falls back, so its rate rests on the assumed further step, and would be higher if that is quicker."]}}, "log10_rate_of_the_fastest_reaction_per_site_per_second": {"r²SCAN+rVV10": [0.4, 0.5, 0.6], "rev-vdW-DF2": [0.6, 0.6, 0.7], "optB88-vdW": [0.9, 0.8, 0.9], "spread": [0.5, 0.3, 0.3]}}, "SiO₂": {"note": "These take the layer as given, though r²SCAN+rVV10 doesn't show it to stay at 550 °C.", "cell": "1.45 nm², with 135 atoms in the slab and its layer, 1×1 k-points and a cutoff of 540 eV", "not_searched": ["The clean face's reaction WCl₅ → WCl₄* + Cl* wasn't searched here."], "whole_molecule": {"held_by": "bonding of its W to an inhibitor's N", "shortest_distances_Å": {"its W to an inhibitor's N": 2.42}, "height_of_its_W_above_the_undisturbed_layer's_highest_heavy_atom_Å": 1.5, "bader_charge_of_the_bound_molecule_e": -0.16, "binding_energy_eV": {"r²SCAN+rVV10": -0.94, "rev-vdW-DF2": -0.8, "optB88-vdW": -0.97, "HSE06-D3(BJ)": -0.98, "spread": "0.18 eV (19%)"}, "vibrations": "estimated", "desorption": {"log10_prefactor_per_second_at_400_C": 17.6, "log10_rate_constant_per_second": {"r²SCAN+rVV10": [8.8, 10.8, 12.0], "rev-vdW-DF2": [10.2, 11.9, 12.9], "optB88-vdW": [8.5, 10.6, 11.9], "HSE06-D3(BJ)": [8.4, 10.5, 11.8], "spread": [1.8, 1.4, 1.1]}}}, "fastest_reaction_by_r²SCAN+rVV10_at_400_C": {"equation": "O–H* + WCl₅ → O–WCl₄* + HCl", "sort": "exchange of its Cl with the face's O–H", "lengths_at_its_top_Å": {"O–H, parting": 1.36, "H–Cl, forming": 1.45, "W–O, forming": 2.02}, "barrier_eV": {"r²SCAN+rVV10": 1.04, "rev-vdW-DF2": 1.04, "optB88-vdW": 0.89, "HSE06-D3(BJ)": 0.99, "spread": "0.15 eV (14%)"}, "top_eV": {"r²SCAN+rVV10": 0.1, "rev-vdW-DF2": 0.24, "optB88-vdW": -0.08, "HSE06-D3(BJ)": 0.01, "spread": "0.32 eV (320%)"}, "reaction_energy_with_the_by_product_in_the_gas_eV": {"r²SCAN+rVV10": -0.21, "rev-vdW-DF2": -0.12, "optB88-vdW": -0.39, "HSE06-D3(BJ)": -0.48, "spread": "0.36 eV (171%)"}, "desorption_barrier_of_the_by_product_eV": {"r²SCAN+rVV10": 0.17, "rev-vdW-DF2": 0.11, "optB88-vdW": 0.18, "HSE06-D3(BJ)": 0.06, "spread": "0.12 eV (71%)"}, "vibrations": "calculated and from the clean face and estimated", "log10_prefactor_per_second_at_400_C": 13.2, "notes_on_the_results": {"doubts": ["The search met a form of the layer that lies 0.30 eV below the one that it was given, and its energies count from that."]}}, "log10_rate_of_the_fastest_reaction_per_site_per_second": {"r²SCAN+rVV10": [-1.6, -1.4, -1.2], "rev-vdW-DF2": [-2.9, -2.4, -2.1], "optB88-vdW": [0.1, -0.1, -0.1], "HSE06-D3(BJ)": [-0.7, -0.7, -0.7], "spread": [3.0, 2.3, 2.0]}, "other_reactions": [{"equation": "O–[C₄H₁₂NSi]* + WCl₅ → O–WCl₄* + [C₄H₁₂NSi]Cl, where the inhibitor's group is in square brackets", "r²SCAN+rVV10": {"top_eV": 1.29, "reaction_energy_with_the_by_product_in_the_gas_eV": 0.49}, "notes_on_the_results": {"doubts": ["The search met a form of the layer that lies 0.30 eV below the one that it was given, and its energies count from that."]}}], "notes_on_the_results": {"doubts": ["The search met a form of the layer that lies 0.30 eV below the one that it was given, and its energies count from that.", "The precursor binds less strongly here than on the full layer. That layer's pose was tried here too, less the missing molecule, and did worse than there."]}}}, "comparison": {"about": "These are calculated steps on ideal slabs, and no forecast of whether or where a film grows, even where the methods agree. A rule that we built on such steps called 22 of 50 published cases of selective deposition rightly (44%), where always saying “no selectivity” gets 25. What follows comes from the same states as the rates above. The precursor's uptake is how often an empty site gains it for at least a second. Where the bound molecule stays that long, every collision is assumed to count, less any that a calculated saddle before that state turns back. Otherwise it's the collisions times the chance of its likeliest reaction that leaves its central atom there. It has a range where a product can fall back or carry that atom off, or where the whole molecule, if it ignored its neighbours, would fill most sites but leaves within a second, as the further step that uses that state up takes a second or no time. Where r²SCAN+rVV10 has a by-product leave within that second, its calculated exit is the further step, and gives no range. By our own criterion the inhibitor stays where a lone molecule takes the layer's form within 100 s at 100 Pa, and then can't return to the gas within a second. A form that loses an H to a metal, or an acidic one to a bare metallic nitride's N or a metal's adsorbed O (whose hop to the metal is assumed), stays instead unless it's over 0.2 eV uphill in free energy, with that H adsorbed or gone as H₂ at 0.1 Pa, and always where we lack the H's energy. The layer is then taken to be complete, unless heat removes one of its molecules, or takes one over the top of a scission on a metal (other than a β hydrogen's), within a second, which may only thin it, and the precursor then has no rate. Nor has it where a form that wouldn't last crosses such a top, or loses one of two fragments other than H, sooner than it returns to the gas. Otherwise, where no form stays the surface is taken to be clean, though a few molecules may still break there, and where only another form does, whose layer wasn't calculated, the precursor has no rate. A layer is full by our own cut-off on what a further molecule gains, and a missing molecule's site is as it was before the inhibitor came. Further bonds, cross-links and reactions of a molecule's leftover ligands are left out, and only a few sorts of loss were searched. A form that has given off a by-product is assumed not to return, though on a hydroxylated oxide it might, by taking a neighbouring OH's proton.", "the_inhibitor's_fate": {"TiN(100)": {"note": "These leave out a possible way of decomposing, which wasn't searched.", "r²SCAN+rVV10": ["stays", "doesn't stay", "doesn't stay"], "rev-vdW-DF2": ["doesn't stay", "doesn't stay", "doesn't stay"], "optB88-vdW": ["stays", "doesn't stay", "doesn't stay"]}, "SiO₂": {"r²SCAN+rVV10": ["stays", "stays", "thins or decomposes"], "rev-vdW-DF2": ["stays", "stays", "thins or decomposes"], "optB88-vdW": ["stays", "stays", "thins or decomposes"], "HSE06-D3(BJ)": ["stays", "stays", "thins or decomposes"], "ωB97M-V": ["stays", "stays", "thins or decomposes"]}}, "log10_of_the_precursor's_uptake_on_TiN(100)_over_that_on_SiO₂": {"without the inhibitor": {"r²SCAN+rVV10": [0.1, 0.7, 1.2], "rev-vdW-DF2": [1.3, 2.0, 2.3], "optB88-vdW": [0.1, 0.7, 1.2], "spread": [1.2, 1.3, 1.1]}}, "at_400_C": {"the inhibitor": "By r²SCAN+rVV10, on TiN(100) the inhibitor doesn't stay, and on SiO₂ it stays. On SiO₂ heat removes a better-held molecule of the layer in very roughly 10^2 s (C₄H₁₂NOSi* + H* → C₄H₁₃NOSi, +2.5 eV), which may only thin it, as it's crowded. What that leaves can differ from the calculated gap. On SiO₂ one more molecule would still lower the free energy, by up to 0.5 eV, so a real layer may be denser, and may block better. On SiO₂ each of its molecules keeps a reactive group on its Si, whose further reactions are left out.", "without the inhibitor": "By r²SCAN+rVV10, on TiN(100) the precursor binds by 5.8 eV and stays, and is assumed to be taken up at every collision, which is an upper limit, as any barrier on its way in is left out. On SiO₂ the precursor is taken up by reacting (O–H* + WCl₅ → O–WCl₄* + HCl), at about 10^3 s⁻¹. Its calculated uptake is within tenfold on the two by r²SCAN+rVV10 and optB88-vdW, but at least tenfold faster on TiN(100) by rev-vdW-DF2. It's over 1 s⁻¹ on both by all 3 methods."}}, "run_times": {"about": "Measured hours of all the calculations that this pair draws on, most of which other records share. A card is a GPU.", "programs": ["dft", "dft", "PET-MAD-S 1.6.0", "simple-dftd3 1.7"], "r²SCAN+rVV10": {"core_hours": 1733.13}, "rev-vdW-DF2": {"core_hours": 143.73}, "optB88-vdW": {"core_hours": 143.65}, "HSE06-D3(BJ)": {"core_hours": 82.09, "card_hours": 0.07}, "ωB97M-V": {"core_hours": 26.1, "card_hours": 0.1}, "searches, and other runs": {"core_hours": 625.49, "card_hours": 0.22}}}